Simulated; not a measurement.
{"formula": "Ti3Pd3GeSi2", "space_group": "P-62m", "property": "Bader charges", "method": {"name": "r²SCAN, with Bader's analysis of the density", "program": "our DFT code", "known_error": "In our tests on over 100 crystals, our DFT code's and VASP's mean charges of an element differed by 0.01 e in the median, and by about 0.3 e at most, in perchlorates, where our DFT code's match a calculation with all the electrons."}, "notes": ["A Bader charge is not an oxidation state: in a salt it's usually smaller, and in an alloy it also counts how the atoms share the space.", "Our own script averages the atoms' charges, and gives any maximum of the density on a bond between two like atoms of a non-metal or metalloid to those atoms.", "Electrons between the atoms, as in an electride, count as an atom's unless the density has a maximum there."], "structure": {"cell": {"a": 6.443, "c": 3.775}, "sites": [["Ti", "3f", 0.4178, 0, 0], ["Pd", "3g", 0.7361, 0, 0.5], ["Ge", "1a", 0, 0, 0], ["Si", "2d", "1/3", "2/3", 0.5]], "relaxed_in": "r²SCAN", "starting_structure": "a calculated one from the Open Quantum Materials Database"}, "values": {"mean_charges_e": {"Ti": 1.46, "Pd": -1.0, "Ge": -0.3, "Si": -0.53}, "mean_basin_volumes_Å3": {"Ti": 10.5, "Pd": 18.6, "Ge": 15.3, "Si": 16.6}}, "ground_state": {"method": "r²SCAN", "program": "our DFT code", "energy_above_hull_meV_per_atom": 43, "magnetic_order": "none"}, "run_times": {"this_property": ["Our DFT code, r²SCAN single point with Bader charges (9 atoms, 832 k-points): 37 s on 4 vCPUs (AMD EPYC)."]}}